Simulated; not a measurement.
{"formula": "V(PO4)F", "space_group": "C2/c", "property": "quasiparticle band gap", "method": {"name": "G₀W₀ from r²SCAN, without phonons or spin–orbit coupling, but for the values that name the coupling", "program": "VASP 6.6.1", "known_error": "In our tests on 16 magnetic insulators of 3d metals, G₀W₀ from r²SCAN missed the measured gap, mostly an optical one, by 0.35 eV on average and by 1.1 at worst, and was usually too narrow."}, "notes": ["The d orbitals of V are filled as in the ground state, but neither r²SCAN nor G₀W₀ has a U.", "VASP gives the quasiparticle levels, in the ground state's magnetic order, and our own scripts extrapolate them in k-points and basis and interpolate them between k-points.", "Coordinates of k are in the reciprocal axes of the conventional cell.", "The remaining notes are on the crystal's structure and ground state.", "r²SCAN+U can choose the wrong magnetic order, or give one to a crystal that really has none.", "A U can give moments to a compound with one d electron that really has none, as it does the metal SrVO₃, and VO₂, whose ions really pair."], "caution": "Some of these results are doubtful; see the notes after them.", "structure": {"cell": {"a": 7.175, "b": 7.159, "c": 7.151, "beta": 118.05}, "sites": [["V", "4c", 0.25, 0.25, 0], ["P", "4e", 0, 0.1225, 0.25], ["O", "8f", 0.1044, 0.2525, 0.1537], ["O", "8f", 0.1705, 0.0069, 0.426], ["F", "4e", 0, 0.6663, 0.25]], "relaxed_in": "r²SCAN+U (U = 1 eV on V)", "starting_structure": "a calculated one from the Materials Project"}, "values": {"band_gap_eV": 2.22, "gap_type": "direct, or nearly so", "valence_top_at": "zone-boundary point k = (0.5, 0.5, −0.5)", "conduction_bottom_at": "zone-boundary point k = (0.5, 0.5, −0.5)", "least_direct_gap_eV": 2.22, "numerical_error_eV": 0.09, "band_gap_with_spin_orbit_eV": 2.22, "band_gap_in_r²SCAN_eV": 0.76, "distance_between_the_two_spins'_valence_tops_eV": 1.79, "distance_between_the_two_spins'_conduction_bottoms_eV": 0.69, "quasiparticle_weight_at_valence_top": 0.66, "quasiparticle_weight_at_conduction_bottom": 0.67}, "ground_state": {"method": "r²SCAN+U", "program": "our DFT code", "energy_above_hull_meV_per_atom": 0, "band_gap_eV": 1.26, "magnetic_order": "ferromagnetic", "kind_of_order_is_decided_in_this_method": false}, "notes_on_the_results": {"notes": ["Both edges belong to the majority spin.", "Other k-points, in another valley or along a flat band, lie so near an edge in energy that whether the gap is direct is too close to tell.", "The valence top of the majority spin lies 1.79 eV above the other spin's, and the conduction bottom of the majority spin lies 0.69 eV below the other spin's. The two bottoms lie 0.84 eV apart in r²SCAN+U and 0.77 eV apart in r²SCAN.", "By their charge within the atoms' spheres, the states at the top are 77% V d, and those at the bottom 74% V d and 11% O p. Those at the other spin's bottom are 76% V d. In these runs r²SCAN's own gap is 0.76 eV, and these two states lie 0.81 eV apart in it. The electrons' permittivity ε∞, in the RPA on r²SCAN's orbitals, is 4.2 on the finest mesh, and 4.6 on the one before. The quasiparticles' weights Z are 0.66 at the top and 0.67 at the bottom.", "Convergence: meshes of 8 and 12 k-points, with the screening and the empty bands cut off at 100 eV, put the two edge states 2.22 eV apart. Extrapolating the mesh changes that by +0.01 eV, and extrapolating the basis by 0.00 eV. These steps are numerical, and only their sum is G₀W₀'s gap. The basis's effect was found on a coarse mesh, with cutoffs of up to 350 eV, and carried to these states by a fit on their orbitals. The gap's numerical error is about ±0.09 eV, mostly from the basis. The error of the conduction bottoms' distance is about ±0.11 eV.", "With spin–orbit coupling and the spins along c, the gap is 2.22 eV and the two spins' conduction bottoms lie 0.70 eV apart. The shifts are those of like states in self-consistent r²SCAN+U, at the edges' k-points and others near them in energy. That run has a U of 4 eV, starts from the collinear filling of the d orbitals, and tries no other.", "The remaining notes are on the crystal's structure and ground state.", "The magnetic order is undecided, since the lowest states are too close to rank with confidence.", "The gap depends on the order: in r²SCAN+U and on the same k-points, another state, with opposed spins and no net moment, has a gap that is 0.11 eV wider."]}, "run_times": {"this_property": ["Our DFT code, r²SCAN+U single point with band energies (14 atoms, 384 k-points, bands at 3 k-points, spin-polarised): 16 s on 16 vCPUs (AMD EPYC)."]}}